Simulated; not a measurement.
{"material": "amorphous Sb₃₄As₂₀Se₄₆", "family": "selector and phase-change alloys", "design": {"base": "Se", "second": "Sb", "second_percent": 34, "third": "As", "third_percent": 20, "fourth": null, "fourth_percent": 0}, "nominal_atomic_percent": {"As": 20.0, "Sb": 34.0, "Se": 46.0}, "method": "A learned potential (a NEP) cooled 6 melts of about 100 atoms (starting temperature 1200 K) at 0.7 K/ps, under 0.3 GPa, and another, PET-MAD, annealed them. r²SCAN+rVV10 then relaxed each glass's atoms and volume at 0 K. The melts were cooled under a load, which was chosen to bring six trial glasses near their measured densities. So fast a quench leaves more disorder than a real glass has, and the composition may really crystallise or unmix. VASP then calculated the cells in r²SCAN+rVV10 at one k-point, without spin. A learned potential proposes how the ions follow a strain or a field, and directions in which it slides are pinned. That can leave one cell's modulus a fifth too high. The moduli are Voigt's averages, an upper bound. Neighbours are counted within 0.4 Å of the sum of their covalent radii but not across four-membered rings, and their means are over the atoms. The mean bond length averages each kind of bond's median. The formation energy is from the elements' crystals and molecules, with no correction. The electrons' responses are plain r²SCAN's. The spectrum is of independent electrons on a finer mesh, with the empty bands raised by HSE06's shift. Tauc's line is fitted where α is 100,000 to 400,000 per cm. The index is at 1550 nm, from that spectrum alone. The index leaves out the defects' absorption, below the Tauc gap or under 0.25 eV in r²SCAN. A nearly gapless cell's index can be a fifth from the others'.", "check_against_measurements": {"summary": "Against measurements on chalcogenide films and glasses, this method's mean error, and its root-mean-square error in a change, were: density 3% low and 4% (32 cases, and 1 with no value); Young's modulus 14% low and 20% (32 cases); index 7% high and 11% (18 cases); dielectric constant κ 4% high and 24% (8 cases, and 2 with no value); Tauc gap 22% low and 29% (27 cases). Over amorphous materials of all sorts, they were 1% high and 2% for 50 bond lengths, and 1% high and 13% for 53 coordination numbers. Between like materials the Tauc gap did no better than predicting no change. There were too few cases to judge dielectric constant κ. No formation energy or thermal conductivity was compared.", "properties": {"density": {"bar": "met", "least_change_taken_as_resolved": "10%"}, "Young's modulus": {"bar": "missed, with an error in a change of 20%, against a bar of 13% and 44% for predicting no change", "least_change_taken_as_resolved": "22%"}, "refractive index": {"bar": "missed, with an error in a change of 11%, against a bar of 3.5% and 22% for predicting no change", "least_change_taken_as_resolved": "13%"}, "mean bond length": {"bar": "missed, with an error in a change of 2.7% among films, against a bar of 2% and 22% for predicting no change", "least_change_taken_as_resolved": "4%"}, "mean coordination number": {"bar": "missed, with an error in a change of 13% (15% among films), against a bar of 10% and 69% for predicting no change", "least_change_taken_as_resolved": "17%"}}, "failed": {"Tauc gap, between like materials": "an error in a change of 29%, against a bar of 9% and 24% for predicting no change"}}, "remarks": ["Tauc's line is fitted to the cells' mean r²SCAN spectrum of independent electrons, raised by that much, where α is 100,000 to 400,000 cm⁻¹."], "density_g_per_cm3": {"mean": 5.194, "standard_error": 0.013, "cells": 6}, "youngs_modulus_gpa": {"mean": 22.013, "standard_error": 0.366, "cells": 6}, "refractive_index": {"mean": 3.595, "standard_error": 0.032, "cells": 4}, "static_dielectric_constant": {"mean": 25.826, "standard_error": 1.054, "cells": 4}, "tauc_gap_ev": {"mean": 1.103, "standard_error": 0.047, "cells": 4}, "mean_coordination": {"mean": 2.673, "standard_error": 0.018, "cells": 6}, "mean_bond_length_angstrom": {"mean": 2.621, "standard_error": 0.004, "cells": 6}, "formation_energy_ev_per_atom": {"mean": -0.094, "standard_error": 0.003, "cells": 6}, "neighbours": {"As": {"As": {"number": 1.4, "median_distance_angstrom": 2.477}, "Sb": {"number": 0.942, "median_distance_angstrom": 2.728}, "Se": {"number": 0.725, "median_distance_angstrom": 2.42}}, "Sb": {"As": {"number": 0.554, "median_distance_angstrom": 2.728}, "Sb": {"number": 0.225, "median_distance_angstrom": 2.944}, "Se": {"number": 2.426, "median_distance_angstrom": 2.641}}, "Se": {"As": {"number": 0.315, "median_distance_angstrom": 2.42}, "Sb": {"number": 1.793, "median_distance_angstrom": 2.641}}}, "spectrum": {"note": "Near and below the gap it includes the defect states that so fast a quench leaves.", "photon_energy_ev": [0.1, 0.6, 1.1, 1.6, 2.1, 2.6, 3.1, 3.6, 4.1], "epsilon_2": [0.0, 0.319, 0.854, 4.24, 8.752, 12.92, 14.402, 14.783, 14.093]}, "notes_on_the_results": {"remarks": ["HSE06's highest filled and lowest empty levels at Γ, which may be a defect's, lie 1.15, 0.70, 0.61, 1.37 eV apart in the cells. It puts the six levels on each side of the gap 0.35 eV further apart, on average, than r²SCAN does.", "The cells' own indices are 3.656, 3.639, 3.564, 3.518, and those cells' mean density is 5.205 g/cm³."]}, "run_times": ["melt and quench on a learned NEP in LAMMPS, and an anneal on PET-MAD-S 1.6, 6 runs (100 atoms): 1,085 to 1,165 s each on 4 vCPUs (AMD EPYC).", "r²SCAN+rVV10 relaxation in VASP, 6 runs (100 atoms): 629 to 1,639 s each on 16 vCPUs (AMD EPYC, Intel Xeon).", "r²SCAN response to a field in VASP, 4 runs (100 atoms): 1,336 to 2,463 s each on 16 vCPUs (AMD EPYC).", "r²SCAN+rVV10 force constants in VASP, 4 runs (100 atoms): 361 to 619 s each on 16 vCPUs (AMD EPYC).", "r²SCAN+rVV10 elastic constants in VASP, 6 runs (100 atoms): 469 to 1,811 s each on 16 vCPUs (AMD EPYC, Intel Xeon).", "HSE06 levels in VASP, 4 runs (100 atoms): 139 to 231 s each on 16 vCPUs (AMD EPYC).", "r²SCAN optical spectrum in VASP, 4 runs (100 atoms): 389 to 583 s each on 16 vCPUs (AMD EPYC)."]}